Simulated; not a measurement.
{"formula": "H2TeCl6", "space_group": "C2/c", "property": "relaxed structure and formation energy", "method": {"name": "r²SCAN+rVV10", "program": "dft", "known_error": "On molecular and organic crystals with hydrogen in our tests, none with a Hubbard U, it put 14 formation energies 0.1 eV per atom below their measured enthalpies, and made volumes 5% too small, on average. Its competing phases and elements may have used any of our builds. Put on one zero, their energies agreed within 0.13 meV per atom in nine of ten, but about one magnetic run in fifty ended in another state."}, "notes": ["The values with spin–orbit coupling rest on a further run, with no atom moved. All the others leave it out.", "The hull is built from a list of measured and predicted phases of these elements, in the same method. Most of those were relaxed by a learned potential and then loosely by DFT, which in a few left the potential's cell as it was.", "The formation energy leaves out zero-point energy, which matters with so much hydrogen.", "A label such as Cl1 counts that element's sites, in the structure's order.", "Our list of phases has no other structure of this formula, so none was compared.", "The gap of a halide in r²SCAN+rVV10 is typically 25 to 35% too narrow, by our tests.", "With spin–orbit coupling a gap in r²SCAN+rVV10 is usually too narrow, so it needn't be nearer the real one than the gap without."], "values": {"formation_energy_eV_per_atom": -0.706, "energy_above_hull_meV_per_atom": 21, "cohesive_energy_eV_per_atom": 2.38, "band_gap_eV": 3.22, "gap_is_direct": true, "least_direct_gap_eV": 3.22, "density_g_per_cm3": 2.59, "volume_Å3_per_atom": 24.39, "magnetic_order": "none", "formation_energy_with_spin_orbit_eV_per_atom": -0.7, "band_gap_with_spin_orbit_eV": 2.96, "least_direct_gap_with_spin_orbit_eV": 2.96, "dimensions_of_bonding": 1, "is_polar": false, "nearest_neighbours_Å": {"H–Cl": 1.3, "Te–Cl": 2.34}, "neighbours": {"H": "1 Cl at 1.30 Å, facing 1 Cl at 2.41 Å (Cl–H···Cl 173°)", "Te": "6 Cl (2 at 2.34, 2 at 2.55 and 2 at 2.95 Å)", "Cl1": "1 Te at 2.34 Å", "Cl2": "2 Te at 2.55 and 2.95 Å (93° apart)", "Cl3": "1 H at 1.30 Å"}, "lowest_mixture_of_other_formulas": [{"formula": "TeCl4", "space_group": "C2/c", "share_of_atoms": 0.556, "formation_energy_eV_per_atom": -0.803, "structure_is_from": "the Materials Project"}, {"formula": "HCl", "space_group": "Cmc2_1", "share_of_atoms": 0.444, "formation_energy_eV_per_atom": -0.632, "structure_is_from": "the Materials Project"}], "energy_above_that_mixture_meV_per_atom": 21}, "structure": {"cell": {"a": 12.496, "b": 11.356, "c": 6.318, "beta": 101.66}, "sites": [["H", "8f", 0.1257, 0.0197, 0.3056], ["Te", "4e", 0, 0.6082, 0.25], ["Cl", "8f", 0.115, 0.2521, 0.639], ["Cl", "8f", 0.1246, 0.4094, 0.1222], ["Cl", "8f", 0.1305, 0.0844, 0.1391]], "relaxed_in": "r²SCAN+rVV10", "before_relaxation": {"source": "a calculated one from the Alexandria database", "space_group": "C2/c", "cell": {"a": 14.42, "b": 12.474, "c": 6.614, "beta": 100.17}, "sites": [["H", "8f", 0.1343, 0.0206, 0.313], ["Te", "4e", 0, 0.5948, 0.25], ["Cl", "8f", 0.0996, 0.2766, 0.6372], ["Cl", "8f", 0.1083, 0.4199, 0.102], ["Cl", "8f", 0.1355, 0.0802, 0.153]]}}, "notes_on_the_results": {"notes": ["DFT reaches this structure both by itself and after a learned potential has taken the relaxation's first steps. No distortion of lower symmetry was looked for, except any that an order of spins or orbitals brings, so the crystal may be unstable against one.", "Through its 6 Cl, Te shares edges with 2 Te.", "The strongest bonds, judged by their lengths, form chains and separate HCl groups, and the shortest contact between those is H–Cl at 2.41 Å. That joins two of one kind of part, and not parts of different kinds. Between atoms other than H it is Cl–Cl at 3.66 Å.", "The formation energy is relative to H₂ molecules, trigonal Te and Cl₂ molecules.", "No moments survive from a start with parallel spins.", "The band gap is direct, at the zone-boundary point k = (1, 0, 0). Here k is in the reciprocal axes of the conventional cell."]}, "run_times": {"relaxation_and_ground_state": ["The learned potential PET-MAD, first guess at the structure, which DFT may not use (18 atoms): 12 s on 4 vCPUs (AMD EPYC).", "r²SCAN+rVV10 single point, 2 runs (18 atoms, 24 k-points, spin-polarised): 8 to 12 s each on 16 vCPUs.", "r²SCAN+rVV10 single point (18 atoms, 18 k-points): 9 s on 4 vCPUs (Intel Xeon).", "r²SCAN+rVV10 relaxation, 4 runs (18 atoms): from 6 s (18 k-points, 2 steps) to 24 s (24 k-points, 13 steps) on 16 vCPUs (Intel Xeon), summing to 57 s.", "r²SCAN+rVV10 single point with band energies, 3 runs (18 atoms, 24 k-points): from 4 s (bands at 10 k-points) to 21 s (bands at 27 k-points) on 16 vCPUs (Intel Xeon), summing to 39 s.", "r²SCAN+rVV10+SOC single point with band energies, 2 runs (18 atoms, 18 k-points): 15 s (bands at 11 k-points) and 22 s (with a search for the band edges over many further k-points) on 16 vCPUs (Intel Xeon).", "Together these used 42 vCPU-minutes."]}}